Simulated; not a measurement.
{"formula": "Rb2ScSe3", "space_group": "Cmcm", "property": "orbital make-up of the electronic states", "method": {"name": "r²SCAN+rVV10, with Löwdin's projections of the states", "program": "our DFT code", "known_error": "In our tests on 61 crystals, our DFT code and VASP agreed within 0.05 eV on a centre and 1 point on a share nine times in ten, but another choice of orbitals often changes a share by 10 to 60% of itself, and typically moves a centre by 0.1 eV, or by 0.3 for an early metal's d and 0.7 for a metal's p."}, "notes": ["Our DFT code projects the states on free atoms' orbitals, made orthogonal by Löwdin's method, and our own script averages over energy, so counts and shares are approximate.", "A shell's centre is the mean energy of the middle 80% of its filled states, over all its element's atoms, and its marks are the means around their 10% and 90% points. Its count includes its share of the bonds, so a formally empty shell has one too.", "Energies are from the Fermi level, and states are counted down to −17 eV. A shell may have gaps between its marks, so its centre is a mean and needn't be a level. Weight in a distant band can pull a mark far out, and the centre too.", "Densities of states are of both spins, and are converged to about 5%, except beside narrow peaks and in dips. Those at the Fermi level are averaged over about 0.1 eV, so beside a steep edge they take in its tail.", "The empty d shell of Rb isn't projected on, though those of Ca, Sr and Ba are. So the other atoms' figures take in part of that weight, and can read up to about a fifth higher than they would beside one of those three.", "The rest of the states lies in shells that aren't named, such as most elements' outer s, or in no orbital, as between the atoms. Most metals' empty p shells aren't projected on, so their neighbours' counts and shares take in part of that weight.", "The d shell of Sc is wide enough to take in part of the neighbours' states, so its weight in the filled states and at the Fermi level can be too high.", "These states are calculated without spin–orbit coupling, which would split Rb 4p and Se 4p."], "values": {"filled_shells": {"Rb 4p": {"electrons_per_atom": 6.0, "centre_eV": -11.26, "lower_mark_eV": -11.6, "upper_mark_eV": -11.1}, "Sc 3d": {"electrons_per_atom": 1.7, "centre_eV": null, "lower_mark_eV": null, "upper_mark_eV": -1.2}, "Se 4p": {"electrons_per_atom": 4.8, "centre_eV": -2.24, "lower_mark_eV": -3.9, "upper_mark_eV": -1.1}}, "states_at_the_fermi_level_per_eV_per_atom": 0.084, "mean_states_per_eV_per_atom_in_ranges_from_the_fermi_level": {"−1.5 to 0 eV": 0.48, "−0.3 to 0 eV": 0.087, "0 to 0.3 eV": 0.088, "0 to 1.5 eV": 0.11}, "shares_at_the_fermi_level_percent": {"Se 4p": 80, "Sc 3d": 15, "the rest": 5}, "states_at_the_fermi_level_per_eV_per_atom_of_its_element": {"Sc 3d": 0.076, "Se 4p": 0.13}}, "structure": {"cell": {"a": 13.11, "b": 9.753, "c": 6.078}, "sites": [["Rb", "8g", 0.1455, 0.1595, 0.25], ["Sc", "4c", 0, 0.6031, 0.25], ["Se", "4c", 0, 0.8558, 0.25], ["Se", "8e", 0.352, 0, 0]], "relaxed_in": "r²SCAN+rVV10", "starting_structure": "a calculated one from the Alexandria database"}, "ground_state": {"method": "r²SCAN+rVV10", "program": "our DFT code", "energy_above_hull_meV_per_atom": 76, "magnetic_order": "none"}, "notes_on_the_results": {"notes": ["Part of Sc 3d lies far down, among the s bands, which pull its lower mark down to −8.4 eV, and can pull its centre too, which comes out at −2.42 eV, so neither is given as a value.", "Within 1.5 eV of the Fermi level the density of states, per eV and atom and averaged over about 0.1 eV, is highest (1.46) at −1.20 eV. It stays above half of that from −1.53 to −1.02 eV, which reaches beyond those 1.5 eV. Within 1.5 eV of the Fermi level it is lowest (0.064) at +1.40 eV."]}, "run_times": {"this_property": ["Our DFT code, r²SCAN+rVV10 single point with density of states (12 atoms, 150 k-points, 891-point k-mesh for the density of states): 82 s on 16 vCPUs (Intel Xeon)."]}}